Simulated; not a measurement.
{"series": "The residual resistivity of metals with Hf on sites of the host, about 12 for each 100 of all the crystal's sites", "what_changes": "the host", "about": "These values are gathered from the members' own records, and the series may have further members that aren't given here. A pair of members is compared in the methods that have both. The methods disagree on it if two put it in opposite orders, each by more than any stated margin, and it's otherwise too close to tell if one is within that margin. Signs are counted likewise. A percentage is null where the mean size is within the margin. Agreement between methods doesn't show that they're right.", "quantities": [{"quantity": "the residual resistivity, in µΩ·cm", "methods_and_checks": ["The Kubo–Greenwood formula on plane-wave DFT in VASP, with our own extrapolation from an added scattering rate η to none, in three random supercells of about 200 sites, with their atoms at rest after relaxations by a learned potential and then PBEsol. The cells' scatter leaves a value unsure by several per cent or more, in all the methods alike, so close members' order is unsure. We didn't calculate whether a crystal would hold so much disorder. We compared about 680 of our results with about 3 defects for each 100 sites, in PBEsol, with the dilute limit by another method and program, which they needn't match exactly. In hosts with ample carriers, about 530 defects with no spin gave a median of 0.99 times that limit, with four fifths between 0.78 and 1.22 times, and all between 0.3 and 2.5. Another 70 weak scatterers, whose limit is under 5 µΩ·cm, gave 0.8 to 2.3 times, and 34 that were run with spin 0.2 to 1.9. In semimetals and other hosts with few carriers, 46 gave 0.1 to 3.3 times. That leaves out the cases that we call unresolved and ten whose guests lay in another place, and no larger amount was compared. The functionals share these errors, so their spread is no bound on them. This method narrowly passed its lab check on crystals. r²SCAN (or PBEsol, for three with moments) was off by a factor of 1.32 on average, where our limit for passing is 1.35, against the measured residual resistivities of 21 crystals with 2 to 26% of vacancies or solutes. It gave 0.6 to 1.3 times the measured value, but 3.5 times for one nitride whose perfect crystal is unstable. It put in the right order all ten pairs that differ only in amount, and whose measured values differ by over 20%. None had interstitials or exchanged atoms, and none was of NiAl, TiN, Ru, Mo, Rh or Ir."], "members": [{"member": "Cu (fcc), with 12.0 for each 100 of all its sites", "r²SCAN": 106.0, "PBEsol": 106.0, "LDA": 106.0}, {"member": "Al (fcc), with 12.0 for each 100 of all its sites", "r²SCAN": 62.1, "PBEsol": 60.4, "LDA": 60.5}, {"member": "Ir (fcc), with 12.0 for each 100 of all its sites", "note": "Spin–orbit coupling, which these values lack, raised the resistivity of a lone defect of their sort by 20% in our other runs.", "r²SCAN": 46.4, "PBEsol": 44.8, "LDA": 44.3}, {"member": "Mo (bcc), with 12.0 for each 100 of all its sites", "r²SCAN": 11.8, "PBEsol": 11.3, "LDA": 11.0}, {"member": "Rh (fcc), with 12.0 for each 100 of all its sites", "r²SCAN": 39.3, "PBEsol": 38.3, "LDA": 38.1}, {"member": "Ru (hcp), with 12.0 for each 100 of all its sites", "r²SCAN": 54.1, "PBEsol": 53.3, "LDA": 53.1}, {"member": "Ta (bcc), with 12.0 for each 100 of all its sites", "r²SCAN": 11.5, "PBEsol": 11.1, "LDA": 10.4}, {"member": "W (bcc), with 12.0 for each 100 of all its sites", "note": "Spin–orbit coupling, which these values lack, raised the resistivity of a lone defect of their sort by 37% in our other runs.", "r²SCAN": 18.3, "PBEsol": 16.4, "LDA": 14.9}], "agreement": {"margin": 2.0, "all methods": {"on_each_member's_sign": {"agree": 8, "disagree": 0}, "on_each_pair's_order": {"agree": 27, "disagree": 0, "too_close_to_tell": 1}}, "PBEsol against r²SCAN": {"on_each_member's_sign": {"agree": 8, "disagree": 0}, "on_each_pair's_order": {"agree": 27, "disagree": 0, "too_close_to_tell": 1}, "mean_difference": -0.988, "mean_absolute_difference_as_percent_of_the_mean_size": 2.3, "mean_absolute_difference_in_changes_between_members_as_percent_of_their_mean_size": 2.3}, "LDA against r²SCAN": {"on_each_member's_sign": {"agree": 8, "disagree": 0}, "on_each_pair's_order": {"agree": 27, "disagree": 0, "too_close_to_tell": 1}, "mean_difference": -1.4, "mean_absolute_difference_as_percent_of_the_mean_size": 3.2, "mean_absolute_difference_in_changes_between_members_as_percent_of_their_mean_size": 3.1}}}]}